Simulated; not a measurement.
{"formula": "SrAu5", "space_group": "R32", "property": "Bader charges", "method": {"name": "r²SCAN, with Bader's analysis of the density", "program": "our DFT code", "known_error": "In our tests on over 100 crystals, our DFT code's and VASP's mean charges of an element differed by 0.01 e in the median, and by about 0.3 e at most, in perchlorates, where our DFT code's match a calculation with all the electrons."}, "notes": ["Sites are numbered by element in the order of the structure's list, and are given only where an element's atoms differ by 0.05 e or more.", "A Bader charge is not an oxidation state: in a salt it's usually smaller, and in an alloy it also counts how the atoms share the space.", "Our own script averages the atoms' charges, and gives any maximum of the density on a bond between two like atoms of a non-metal or metalloid to those atoms.", "Electrons between the atoms, as in an electride, count as an atom's unless the density has a maximum there.", "The values leave out spin–orbit coupling."], "caution": "The crystal's structure or ground state is in some doubt; see the notes after the results.", "values": {"mean_charges_e": {"Sr": 1.47, "Au": -0.29}, "charges_of_unlike_sites_e": {"Au1": -0.26, "Au2": -0.32}, "mean_basin_volumes_Å3": {"Sr": 17.6, "Au": 23.0}}, "structure": {"cell": {"a": 6.278, "c": 11.672}, "sites": [["Sr", "3a", 0, 0, 0], ["Au", "6c", 0, 0, 0.2936], ["Au", "9e", 0.7434, 0, 0.5]], "relaxed_in": "r²SCAN", "starting_structure": "a guess, made by putting other elements into another crystal's structure, and relaxing or resizing it with learned potentials"}, "ground_state": {"method": "r²SCAN", "program": "our DFT code", "energy_above_hull_meV_per_atom": 175, "magnetic_order": "none"}, "notes_on_the_results": {"notes": ["The remaining notes are on the crystal's structure and ground state.", "The crystal's relaxation moved far from the starting structure.", "The crystal lies 175 meV per atom above another structure of this formula, a measured one (COD 1510572) in space group P6/mmm."]}, "run_times": {"this_property": ["Our DFT code, r²SCAN single point with Bader charges (6 atoms, 9×9×9 k-mesh): 35 s on 4 vCPUs (Intel Xeon)."]}}